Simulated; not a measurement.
{"formula": "Cu2Ag3", "space_group": "C2/m", "property": "Bader charges", "method": {"name": "r²SCAN, with Bader's analysis of the density", "program": "our DFT code", "known_error": "In our tests on over 100 crystals, our DFT code's and VASP's mean charges of an element differed by 0.01 e in the median, and by about 0.3 e at most, in perchlorates, where our DFT code's match a calculation with all the electrons."}, "notes": ["Sites are numbered by element in the order of the structure's list, and are given only where an element's atoms differ by 0.05 e or more.", "A Bader charge is not an oxidation state: in a salt it's usually smaller, and in an alloy it also counts how the atoms share the space.", "Our own script averages the atoms' charges, and gives any maximum of the density on a bond between two like atoms of a non-metal or metalloid to those atoms.", "Electrons between the atoms, as in an electride, count as an atom's unless the density has a maximum there."], "caution": "The crystal's structure or ground state is in some doubt; see the notes after the results.", "values": {"mean_charges_e": {"Cu": 0.04, "Ag": -0.03}, "charges_of_unlike_sites_e": {"Ag1": 0.0, "Ag2": -0.05, "Ag3": -0.03}, "mean_basin_volumes_Å3": {"Cu": 12.1, "Ag": 16.9}}, "structure": {"cell": {"a": 9.504, "b": 2.857, "c": 11.107, "beta": 97.05}, "sites": [["Cu", "4i", 0.0136, 0, 0.3744], ["Cu", "4i", 0.3495, 0, 0.4735], ["Ag", "4i", 0.1442, 0, 0.0572], ["Ag", "4i", 0.2789, 0, 0.7132], ["Ag", "4i", 0.4321, 0, 0.171]], "relaxed_in": "r²SCAN", "starting_structure": "a calculated one from the Open Quantum Materials Database"}, "ground_state": {"method": "r²SCAN", "program": "our DFT code", "energy_above_hull_meV_per_atom": 58, "magnetic_order": "none"}, "notes_on_the_results": {"notes": ["The remaining notes are on the crystal's structure and ground state.", "Another structure of this formula, one from OQMD in space group P4/nmm, lies 19 meV per atom below the crystal."]}, "run_times": {"this_property": ["Our DFT code, r²SCAN single point with Bader charges (10 atoms, 648 k-points): 35 s on 16 vCPUs (Intel Xeon)."]}}